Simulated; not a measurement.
{"formula": "W2SeS3", "space_group": "Pm", "property": "point defect", "of": {"defect": "F on Se's site"}, "method": {"name": "DD-RSH-CAM supercell at one k-point, with the atoms held where r²SCAN+rVV10 left them after a search in PBEsol, and corrected for its size", "program": "VASP 6.6.1, with our DFT code for the band gap and the permittivities, and pydefect 0.10.1 for the correction", "known_error": "Seventeen donors' levels were 0.19 eV from measured ones on average, but the six deeper than 0.1 eV were 0.4 off and the worst 1.7."}, "notes": ["Charges from +1 to −1 were calculated, in a supercell of 48 atoms whose images lie 9.7 Å apart. There, at one mean-value k-point, away from Γ, VASP relaxed nine defect structures with PBEsol, and then, with r²SCAN+rVV10, the best at each charge that the defect held. A relaxation stops, often at its first step in the second functional, once it is predicted to gain under 4 meV more in the first or 8 meV in the second, and that gain is counted. One that runs out of steps may have up to 50 meV left. The size correction (after Kumagai and Oba) uses a static permittivity of 5.7 to 13.7 by axis.", "Only the nearest neighbours are listed, so longer bonds may be left out.", "The remaining notes are on the crystal's structure and ground state.", "The gap in r²SCAN+rVV10 is typically 20 to 30% too narrow, by our tests.", "With spin–orbit coupling a gap in r²SCAN+rVV10 is usually too narrow, so it needn't be nearer the real one than the gap without."], "caution": "The crystal's structure or ground state is in some doubt; see the notes after the results.", "values": {"host_band_gap_eV": 1.56, "stable_charges": [1, 0, -1], "transition_levels": [{"charges": "+1/0", "above_valence_band_eV": 0.77, "below_conduction_band_eV": 0.79}, {"charges": "0/-1", "above_valence_band_eV": 1.4, "below_conduction_band_eV": 0.16}]}, "structure": {"cell": {"a": 5.544, "b": 3.204, "c": 7.343, "beta": 120.31}, "sites": [["W", "1a", 0, 0, 0], ["W", "1b", 0.4943, 0.5, 0.9994], ["Se", "1a", 0.8442, 0, 0.2696], ["S", "1a", 0.5032, 0, 0.758], ["S", "1b", -0.0016, 0.5, 0.7539], ["S", "1b", 0.3274, 0.5, 0.2443]], "relaxed_in": "r²SCAN+rVV10", "starting_structure": "a calculated one from the Open Quantum Materials Database"}, "ground_state": {"method": "r²SCAN+rVV10", "program": "our DFT code", "energy_above_hull_meV_per_atom": 3, "magnetic_order": "none"}, "notes_on_the_results": {"notes": ["VASP then ran DD-RSH-CAM on four of the defect's structures and on the perfect cell, with the atoms held. Those are the states that were stable in r²SCAN or might become so, and the hybrid hasn't tested any other charge. The valence-band top is the perfect cell's highest level, moved by r²SCAN's step from its k-point to the true top, and the gap of 1.6 eV is DD-RSH-CAM's by our DFT code. These values leave out spin–orbit coupling, which narrows the ground state's gap by 0.13 eV. DD-RSH-CAM's share of exact exchange falls from 100% at short range to 9% at long range, which is the inverse of the crystal's electronic permittivity, and is half way between at 0.3 Å. Where a band edge is made of d levels whose shell isn't full, DD-RSH-CAM's gap can be far too wide: by 1 to 3 eV in the monoxides from MnO to NiO (Liu et al., 2020, J. Phys.: Condens. Matter 32, 015502). In our tests it is 0.7 eV too wide in TiO₂, whose shell is empty, and in LiCoO₂, whose cobalt has no moment, it is 6.5 eV where HSE06 gives 4.2.", "As the Fermi level rises through the gap, the defect's charge goes from +1 to 0, then −1. (+1/0) lies 0.77 eV above the valence-band top and 0.79 eV below the conduction-band bottom. (0/−1) lies 1.40 eV above the valence-band top and 0.16 eV below the conduction-band bottom.", "Counting from the valence-band top, the study from r²SCAN+rVV10's energies, in HSE06's gap of 1.5 eV, has (+1/0) at 0.78 eV; (0/−1) at 1.23 eV. That puts (+1/0) 0.76 eV and (0/−1) 0.30 eV below HSE06's conduction-band bottom.", "At a charge of +1, it has 3 W at 2.22 Å, where Se had 3 W at 2.53 Å, and lies 0.5 Å off the site. At a charge of 0, with one unpaired electron and 71% of the atoms' spin on one W, it has 3 W at 2.15 to 2.70 Å, where Se had 3 W at 2.53 Å, and lies 0.5 Å off the site. At a charge of −1, it has 2 W at 2.16 to 2.23 Å, where Se had 3 W at 2.53 Å (of which 1 W is now 2.94 Å away), and lies 0.5 Å off the site.", "The remaining notes are on the crystal's structure and ground state.", "The crystal's relaxation moved far from the starting structure."]}, "run_times": {"this_property": ["Our DFT code, r²SCAN DFPT permittivity and Born charges with their ground state (6 atoms, 140 k-points, further k-points of its own for the field's response): 21 s on 16 vCPUs (AMD EPYC).", "Our DFT code, RPA@r²SCAN dielectric matrix at one q-point with its ground state (6 atoms, 9 k-points, 1,011 empty bands, 150 eV screening cutoff): 17 s on 16 vCPUs (AMD EPYC).", "Our DFT code, DD-RSH-CAM single point (6 atoms, 144 k-points): 47 s on 16 vCPUs (AMD EPYC).", "Our DFT code, DD-RSH-CAM's screened stand-in single point with band energies (6 atoms, 144 k-points, bands at 3 k-points): 74 s on 16 vCPUs (AMD EPYC).", "Our DFT code, r²SCAN single point, 2 runs (6 atoms): 7 s (72 k-points) and 13 s (320 k-points) on 4 vCPUs (AMD EPYC).", "Our DFT code, r²SCAN single point with band energies, 3 runs (6 atoms): from 6 s (180 k-points, bands at 4 k-points) to 18 s (72 k-points, bands at 165 k-points) on 4 vCPUs (AMD EPYC), summing to 33 s.", "Our DFT code, HSE06 single point with band energies (6 atoms, 144 k-points, bands at 3 k-points): 67 s on 16 vCPUs (AMD EPYC).", "Our DFT code, r²SCAN DFPT Γ-point phonons, permittivity and Born charges with their ground state (6 atoms, 140 k-points, further k-points of its own for the field's response): 30 s on 16 vCPUs (AMD EPYC).", "pydefect, finite-size charge corrections, 13 runs: 1 to 3 s each on 4 vCPUs, summing to 33 s.", "Its runs, timed or not, include those on the perfect crystal, and the semilocal search for the defect's structures."]}}